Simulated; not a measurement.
{"formula": "Cr2SiO4", "space_group": "Fddd", "property": "the elastic constants, and the bulk, shear and Young's moduli", "method": {"name": "small strains, starting from the crystal as relaxed in vdW-DF2", "program": "VASP 6.6.1", "run_in": "vdW-DF2", "as_run": ["VASP strained the relaxed crystal, in vdW-DF2."], "by_quantity": ["bulk modulus: vdW-DF2, Hill's mean"], "in_general": "The cell is strained slightly along each independent direction, its atoms are relaxed, and the elastic constants are read from the stresses, in the ground state's own method and magnetic order. The moduli are Hill's means for a dense polycrystal at 0 K. They say how a perfect crystal gives at first, and nothing of when it yields or breaks. Our DFT code, VASP or ABINIT gives the forces and stresses, and our own scripts fit the constants to them. Outside our DFT code they also relax the atoms, and they correct VASP's stress for its cutoff."}, "notes": ["VASP strained the relaxed crystal, in vdW-DF2."], "caution": "Some of these results are doubtful; see the notes after them.", "values": {"bulk_modulus_in_GPa": 98, "shear_modulus_in_GPa": 59, "Young's_modulus_in_GPa": 148}, "structure": {"origin_choice": 2, "cell": {"a": 5.838, "b": 10.096, "c": 11.2}, "sites": [["Cr", "16f", 0.125, 0.5012, 0.125], ["Si", "8a", 0.125, 0.125, 0.125], ["O", "32h", 0.0462, 0.2744, 0.4506]], "relaxed_in": "vdW-DF2", "starting_structure": "a measured one from the Crystallography Open Database"}, "notes_on_the_results": {"notes": ["Elastic constants in GPa (atoms relaxed under strains of about 1%, x along a and y in the plane of a and b): C₁₁ = 299, C₁₂ = 45.5, C₁₃ = 135, C₂₂ = 69.5, C₂₃ = 55.5, C₃₃ = 314, C₄₄ = 45.3, C₅₅ = 84.6, C₆₆ = 51.2.", "A polycrystal, by Hill's mean: bulk modulus 97.8 GPa, shear modulus 59.2 GPa, Young's modulus 148 GPa, Poisson's ratio 0.25. The crystal is so anisotropic that the mean is only a rough guide, since Reuss's and Voigt's bounds put the bulk modulus between 67.3 and 128 GPa."]}, "run_times": {"this_calculation": ["The learned potential PET-OMat, finite-difference Hessian to precondition DFT's relaxation, 7 runs (14 atoms): 13 to 15 s each on 4 vCPUs (AMD EPYC), summing to 95 s.", "VASP, vdW-DF2 relaxation in a fixed cell for the elastic constants, 7 runs (14 atoms, 5×5×5 k-mesh, spin-polarised): from 5.9 min (3 steps) to 21 min (7 steps) on 16 vCPUs (AMD EPYC), summing to 96 min.", "Together these used 26 vCPU-hours."]}}